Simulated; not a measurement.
{"formula": "Sr2LaRh4Sn3", "space_group": "P-4m2", "property": "Mössbauer parameters", "of": {"nucleus": "119Sn"}, "method": {"name": "r²SCAN", "program": "dft", "known_error": "In our tests its isomer shifts missed 27 measured ones by 0.12 mm/s on average, and its splittings were typically a quarter off, and too large for tin(II)."}, "notes": ["The parameters are for atoms at rest. Velocities are for the γ ray of 23.87 keV. The splitting has the sign of eQVzz, for the excited level's tabulated quadrupole moment Q of −132 mb (Stone, IAEA, INDC(NDS)-0833, 2021). A site's number counts its element's sites in the structure's order.", "The isomer shift is against CaSnO₃ or SnO₂, from the density at the nucleus by a straight line that is fitted to the measured shifts of 27 sites. How well it ranks similar crystals hasn't been tested.", "Spin–orbit coupling is left out, which can move the gradients at and beside Sn. In our tests it moved some heavy elements' by next to nothing, and Bi's in Bi₂Se₃ by over half."], "structure": {"cell": {"a": 4.577, "c": 11.239}, "sites": [["Sr", "2g", 0, 0.5, 0.2733], ["La", "1a", 0, 0, 0], ["Rh", "1c", 0.5, 0.5, 0.5], ["Rh", "1d", 0, 0, 0.5], ["Rh", "2g", 0, 0.5, 0.8583], ["Sn", "1b", 0.5, 0.5, 0], ["Sn", "2g", 0, 0.5, 0.6199]], "relaxed_in": "r²SCAN", "starting_structure": "a calculated one from the Alexandria database"}, "values": {"sites": {"Sn1": {"isomer_shift_mm_per_s": 1.83, "quadrupole_splitting_mm_per_s": -0.13, "Vzz_1e21_V_per_m2": 1.52, "asymmetry": 0, "Vzz_axis": "along c"}, "Sn2": {"isomer_shift_mm_per_s": 1.73, "quadrupole_splitting_mm_per_s": 0.49, "Vzz_1e21_V_per_m2": -5.93, "asymmetry": 0.07, "Vzz_axis": "along c (towards a neighbouring Rh)"}}, "mean_isomer_shift_mm_per_s": 1.76}, "ground_state": {"method": "r²SCAN", "program": "dft", "energy_above_hull_meV_per_atom": 36, "magnetic_order": "none"}, "notes_on_the_results": {"notes": ["By Löwdin's projections, Sn1's valence shell holds 1.32 s and 2.78 p electrons, of which the p orbital along the axis of Vzz holds 0.99 electrons, and the two across it 0.90 each on average; Sn2's valence shell holds 1.32 s and 2.79 p electrons, of which the p orbital along the axis of Vzz holds 0.97 electrons, and the two across it 0.91 each on average. These counts move charge from anions to cations, so they compare only between sites with like neighbours, and to about 0.03 electron. In our tests an imbalance of under 0.2 electron followed the gradient poorly. In a few test crystals an s electron was worth about +3.6 mm/s of shift, and a p electron −0.4."]}, "run_times": {"this_property": ["r²SCAN single point with electric field gradients (10 atoms, 1,620 k-points): 32 s on 16 vCPUs (AMD EPYC).", "r²SCAN single point with electric field gradients (10 atoms, 784 k-points): 60 s on 4 vCPUs (AMD EPYC).", "r²SCAN single point (10 atoms, 384 k-points): 45 s on 4 vCPUs (AMD EPYC).", "Together these used 16 vCPU-minutes."]}}